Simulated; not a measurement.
{"formula": "K2NaNpO4", "space_group": "P2/m", "property": "relaxed structure and formation energy", "method": {"name": "r²SCAN+U (U = 1 eV on Np)", "program": "dft", "known_error": "On 18 oxides and halides of Np and Pu in our tests, each left out of the fit of its elements' energies, it missed measured formation enthalpies by 0.04 eV per atom on average, but, partly against estimated enthalpies, it put some halides 0.05 to 0.27 too low."}, "notes": ["A learned potential took the relaxation's first steps, and DFT finished it. No distortion of lower symmetry was looked for, except any that an order of spins or orbitals brings, so the crystal may be unstable against one.", "The values with spin–orbit coupling rest on a further run, with no atom moved and the spins started along c. All the others leave it out.", "The hull is built from a list of measured and predicted phases of these elements, in the same method. Most of those were relaxed by a learned potential and then loosely by DFT, which in a few left the potential's cell as it was.", "The energies of the metals with a U, and of O₂, F₂ and Cl₂, each have a shift that is fitted to measured formation enthalpies.", "A label such as K1 counts that element's sites, in the structure's order.", "The formation energy is relative to bcc K, bcc Na, Np's fitted energy and O₂'s fitted energy.", "Our list of phases has no other structure of this formula, so none was compared.", "The moments on neptunium are the spins alone, without the orbital moment, which opposes the spin and is usually as large or larger. The real moments on neptunium, and their order, may be quite different, or they may vanish.", "Neptunium has no stable isotope, so this crystal is radioactive.", "The formation energy isn't corrected for spin–orbit coupling.", "In our tests on NpO₂ and PuO₂, the gap in r²SCAN+U was 0.9 to 1.4 eV too narrow (against the measured gaps in McCleskey et al., J. Appl. Phys. 113, 013515, 2013).", "With spin–orbit coupling a gap in r²SCAN+U is usually too narrow, so it needn't be nearer the real one than the gap without.", "r²SCAN+U can choose the wrong magnetic order, or give one to a crystal that really has none."], "caution": "Some of these results are doubtful; see the notes after them.", "structure": {"cell": {"a": 5.909, "b": 3.538, "c": 6.419, "beta": 107.78}, "sites": [["K", "1a", 0, 0, 0], ["K", "1e", 0.5, 0.5, 0], ["Na", "1f", 0, 0.5, 0.5], ["Np", "1g", 0.5, 0, 0.5], ["O", "2m", 0.2866, 0, 0.6859], ["O", "2n", 0.2879, 0.5, 0.3066]], "relaxed_in": "r²SCAN+U (U = 1 eV on Np)", "before_relaxation": {"source": "a calculated one from the Alexandria database", "space_group": "P2/m", "cell": {"a": 6.007, "b": 3.537, "c": 6.494, "beta": 108}, "sites": [["K", "1a", 0, 0, 0], ["K", "1e", 0.5, 0.5, 0], ["Na", "1f", 0, 0.5, 0.5], ["Np", "1g", 0.5, 0, 0.5], ["O", "2m", 0.2882, 0, 0.6858], ["O", "2n", 0.2933, 0.5, 0.3086]]}}, "values": {"formation_energy_eV_per_atom": -2.487, "energy_above_hull_meV_per_atom": 0, "band_gap_eV": 1.94, "gap_is_direct": true, "least_direct_gap_eV": 1.94, "density_g_per_cm3": 5.23, "volume_Å3_per_atom": 15.97, "magnetic_order": "ferromagnetic", "kind_of_order_is_decided_in_this_method": false, "net_moment_μB_per_formula_unit": 2.0, "band_gap_with_spin_orbit_eV": 1.77, "dimensions_of_bonding": 3, "is_polar": false, "nearest_neighbours_Å": {"Np–O": 1.98, "Na–O": 2.39, "K–O": 2.64}, "neighbours": {"K1": "6 O (4 at 2.80 and 2 at 3.00 Å) [KO₆ octahedron, angles 78 to 102°]", "K2": "6 O (2 at 2.64 and 4 at 2.69 Å)", "Na": "6 O (2 at 2.39 and 4 at 2.49 Å) [NaO₆ octahedron, angles 76 to 104°]", "Np": "6 O (2 at 1.98 and 4 at 2.30 Å, the nearest two 180° apart) [NpO₆ octahedron, uneven bonds, angles 79 to 101°]", "O1": "1 Np at 1.98 Å, 2 Na at 2.49 Å and 3 K (2 at 2.69 and 1 at 3.00 Å)", "O2": "2 Np at 2.30 Å, 1 Na at 2.39 Å and 3 K (1 at 2.64 and 2 at 2.80 Å)"}, "shortest_distances_of_other_pairs_Å": {"K–K": 3.44, "Na–Np": 3.44, "Na–Na": 3.54, "Np–Np": 3.54, "K–Na": 3.64, "K–Np": 3.64}, "lowest_mixture_of_other_formulas": [{"formula": "K4NpO5", "space_group": "P-1", "share_of_atoms": 0.455, "formation_energy_eV_per_atom": -2.35, "structure_is_by_analogy": true}, {"formula": "Na3NpO4", "space_group": "Fmmm", "share_of_atoms": 0.273, "formation_energy_eV_per_atom": -2.529}, {"formula": "K3NaNp2O6", "space_group": "C2/c", "share_of_atoms": 0.273, "formation_energy_eV_per_atom": -2.661, "structure_is_by_analogy": true}], "energy_above_that_mixture_meV_per_atom": -3}, "notes_on_the_results": {"notes": ["Through its 6 O, Na shares edges with 2 Na and 4 Np. Through its 6 O, Np shares edges with 4 Na and 2 Np. That count leaves out K.", "The magnetic order is undecided, since the lowest states are too close to rank with confidence.", "Occupations of the f shells' natural orbitals, out of 1 for each spin, with U = 1 eV on Np: Np, majority 1.00, 0.98, 0.44, 0.20, 0.19, 0.09, 0.08 and minority 0.29, 0.15, 0.14, 0.08, 0.06, 0.04, 0.00. These 5f orbitals are found without spin–orbit coupling, which would mix them, so the real states are combinations of them.", "The electrons with a U may settle in several states, and this is the lowest that a search found in this cell.", "The band gap is direct, at the zone-boundary point k = (0.5, 0, −0.5). Both edges of the gap belong to the majority spin. The conduction bands are as low at the zone-boundary point k = (0, 0, 0.5), to within 0.01 eV. Here k is in the reciprocal axes of the conventional cell."]}, "run_times": {"relaxation_and_ground_state": ["The learned potential PET-OMat, first guess at the structure, which DFT may not use (8 atoms): 8 s on 4 vCPUs (Intel Xeon).", "r²SCAN+U single point, 21 runs: from 14 s (8 atoms, 50 k-points, light settings) to 2.1 min (8 atoms, 288 k-points, spin-polarised) on 4 vCPUs (Intel Xeon), summing to 12 min.", "r²SCAN+U single point, 7 runs (spin-polarised): from 11 s (32 atoms, 16 k-points, light settings) to 54 s (16 atoms, 144 k-points) on 16 vCPUs, summing to 3.0 min.", "r²SCAN+U search for the lowest filling of the orbitals, 2 runs (8 atoms, spin-polarised, light settings): 20 s (24 k-points) and 47 s (30 k-points) on 4 vCPUs (Intel Xeon).", "r²SCAN+U relaxation (8 atoms, 80 k-points, spin-polarised, 6 steps): 31 s on 16 vCPUs (AMD EPYC).", "r²SCAN+U single point with band energies, 3 runs (8 atoms, 288 k-points, spin-polarised): from 21 s (bands at 10 k-points) to 51 s (bands at 157 k-points) on 16 vCPUs, summing to 1.7 min.", "r²SCAN+U single point with band energies (8 atoms, 50 k-points, bands at 16 k-points, spin-polarised): 35 s on 4 vCPUs (Intel Xeon).", "r²SCAN+U+SOC single point with band energies (8 atoms, 50 k-points, bands at 16 k-points): 2.7 min on 4 vCPUs (Intel Xeon).", "r²SCAN+U+SOC single point with band energies (8 atoms, 50 k-points, with a search for the band edges over many further k-points): 2.2 min on 16 vCPUs (Intel Xeon).", "Together these used 3.1 vCPU-hours."]}}